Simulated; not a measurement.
{"formula": "La2Ir4ZnP3", "space_group": "P-4m2", "property": "electric field gradients and quadrupole couplings", "method": {"name": "r²SCAN", "program": "dft", "known_error": "These runs use's own PAW data, which differ from the ground state's."}, "notes": ["The gradients are for atoms at rest. Vzz is the tensor's principal value of largest size. A coupling is the size of eQVzz/h, for the isotope's tabulated quadrupole moment Q (Stone, IAEA, INDC(NDS)-0833, 2021). A site's number counts its element's sites in the structure's order.", "Spin–orbit coupling is left out, which can move the gradients at and beside Ir. In our tests it moved some heavy elements' by next to nothing, and Bi's in Bi₂Se₃ by over half."], "caution": "Some of these results are doubtful; see the notes after them.", "structure": {"cell": {"a": 4.143, "c": 10.003}, "sites": [["La", "2g", 0, 0.5, 0.2548], ["Ir", "1a", 0, 0, 0], ["Ir", "1b", 0.5, 0.5, 0], ["Ir", "2g", 0, 0.5, 0.6333], ["Zn", "1c", 0.5, 0.5, 0.5], ["P", "1d", 0, 0, 0.5], ["P", "2g", 0, 0.5, 0.8657]], "relaxed_in": "r²SCAN", "starting_structure": "a calculated one from the Alexandria database"}, "values": {"sites": {"La": {"Vzz_1e21_V_per_m2": 3.52, "asymmetry": 0.06, "isotope": "139La", "quadrupole_coupling_size_MHz": 17.6, "highest_NQR_line_MHz": 3.76}, "Ir1": {"Vzz_1e21_V_per_m2": -17.5, "asymmetry": 0.0, "Vzz_axis": "along c", "isotope": "191Ir", "quadrupole_coupling_size_MHz": 345, "highest_NQR_line_MHz": 173}, "Ir2": {"Vzz_1e21_V_per_m2": -13.3, "asymmetry": 0.0, "Vzz_axis": "along c", "isotope": "191Ir", "quadrupole_coupling_size_MHz": 262, "highest_NQR_line_MHz": 131}, "Ir3": {"Vzz_1e21_V_per_m2": 28.9, "asymmetry": 0.11, "Vzz_axis": "at right angles to c", "isotope": "191Ir", "quadrupole_coupling_size_MHz": 570, "highest_NQR_line_MHz": 286}, "Zn": {"Vzz_1e21_V_per_m2": -0.17, "asymmetry": 0.0, "isotope": "67Zn", "quadrupole_coupling_size_MHz": 0.502, "highest_NQR_line_MHz": 0.151}, "P1": {"Vzz_1e21_V_per_m2": -0.63, "asymmetry": 0.0}, "P2": {"Vzz_1e21_V_per_m2": -1.86, "asymmetry": 0.48}}}, "ground_state": {"method": "r²SCAN", "program": "dft", "energy_above_hull_meV_per_atom": 56, "magnetic_order": "none"}, "notes_on_the_results": {"notes": ["By Löwdin's projections in the DFT code, Ir1's d orbitals hold 8.04 electrons, and dxy + dx²−y² − (dxz + dyz)/2 − dz² is −0.23, with z along the axis of Vzz; Ir2's d orbitals hold 8.03 electrons, and dxy + dx²−y² − (dxz + dyz)/2 − dz² is −0.16, with z along the axis of Vzz; Ir3's d orbitals hold 8.22 electrons, and dxy + dx²−y² − (dxz + dyz)/2 − dz² is −0.11, with z along the axis of Vzz. These counts move charge from anions to cations, so they compare only between sites with like neighbours, and to about 0.03 electron. A positive imbalance makes Vzz more positive, but uneven p orbitals, which aren't counted, often outweigh it.", "The gradient at Ir1, Ir2 and Ir3 is less sure than the known error says.", "At La, Zn, P1 and P2, a coarser mesh of k-points may change the gradient by up to a quarter, or by 0.04 × 10²¹ V/m² where it is small."]}, "run_times": {"this_property": ["r²SCAN single point with electric field gradients (10 atoms, 2,312 k-points): 87 s on 4 vCPUs (Intel Xeon).", "r²SCAN single point with electric field gradients on a coarser k-mesh as a check (10 atoms, 1,152 k-points): 57 s on 4 vCPUs (Intel Xeon).", "r²SCAN single point (10 atoms, 576 k-points): 40 s on 4 vCPUs (AMD EPYC).", "Together these used 12 vCPU-minutes."]}}